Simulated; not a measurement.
{"formula": "C16H14CdN6S4", "space_group": "P-1", "property": "band gap", "method": {"name": "HSE06, without phonons or spin–orbit coupling, but for the values that name the coupling", "program": "dft", "known_error": "In our tests on 150 semiconductors to which it gave 1 to 4 eV, HSE06 missed the measured gap by 0.3 eV on average, and was up to about 1 eV too narrow in ionic ones."}, "notes": ["HSE06's band edges were sought on its k-mesh, at points where the ground state's bands lie at or near their edges, and where its own levels pointed to a narrower gap. So a place that symmetry doesn't fix is usually taken from those bands, and is only rough.", "Coordinates of k are in the reciprocal axes of the conventional cell."], "structure": {"cell": {"a": 5.803, "b": 9.196, "c": 10.673, "alpha": 105.42, "beta": 104.74, "gamma": 103.31}, "sites": [["Cd", "1a", 0, 0, 0], ["C", "2i", 0.0127, 0.4043, 0.7828], ["C", "2i", 0.046, 0.8998, 0.6955], ["C", "2i", 0.1072, 0.5047, 0.2755], ["C", "2i", 0.3649, 0.8097, 0.306], ["C", "2i", 0.3641, 0.5681, 0.3522], ["C", "2i", 0.4226, 0.7979, 0.9815], ["C", "2i", 0.4929, 0.7229, 0.3652], ["C", "2i", 0.504, 0.5239, 0.5761], ["N", "2i", 0.0418, 0.0352, 0.2264], ["N", "2i", 0.1182, 0.7444, 0.2348], ["N", "2i", 0.2712, 0.8532, 0.0089], ["H", "2i", 0.0307, 0.817, 0.197], ["H", "2i", 0, 0.3854, 0.2626], ["H", "2i", 0.2109, 0.4453, 0.843], ["H", "2i", 0.3112, 0.4982, 0.5773], ["H", "2i", 0.3075, 0.2237, 0.5765], ["H", "2i", 0.4505, 0.931, 0.3136], ["H", "2i", 0.4004, 0.3485, 0.3713], ["S", "2i", 0.1607, 0.8091, 0.5877], ["S", "2i", 0.3707, 0.2839, 0.0568]], "relaxed_in": "r²SCAN+rVV10", "starting_structure": "a measured one from the Crystallography Open Database"}, "values": {"band_gap_eV": 3.37, "gap_type": "indirect", "valence_top_at": "zone-boundary point k = (0.5, 0, −0.5)", "conduction_bottom_at": "zone-boundary point k = (0.5, −0.5, 0)", "least_direct_gap_eV": 3.41, "least_direct_gap_at": "near k = (0.42, −0.56, 0.05)", "band_gap_with_spin_orbit_eV": 3.37}, "ground_state": {"method": "r²SCAN+rVV10", "program": "dft", "energy_above_hull_meV_per_atom": 215, "band_gap_eV": 2.55, "magnetic_order": "none"}, "notes_on_the_results": {"notes": ["Spin–orbit coupling doesn't change the gap in r²SCAN on this structure, and so is taken not to change HSE06's."]}, "run_times": {"this_property": ["HSE06 single point with band energies (41 atoms, 24 k-points, bands at 5 k-points): 39 s on 32 vCPUs (AMD EPYC).", "r²SCAN single point, 2 runs (41 atoms): 8 s (24 k-points) and 17 s (84 k-points) on 16 vCPUs (AMD EPYC).", "r²SCAN single point with band energies, 3 runs (41 atoms, 24 k-points): from 11 s (bands at 30 k-points) to 19 s (bands at 67 k-points) on 16 vCPUs (AMD EPYC), summing to 48 s.", "r²SCAN+SOC single point with band energies (41 atoms, 24 k-points, with a search for the band edges over many further k-points): 35 s on 16 vCPUs (AMD EPYC).", "Together these used 50 vCPU-minutes.", "Of these, the runs added for a study of the band edges with spin–orbit coupling (methods run: r²SCAN, r²SCAN+SOC) used 29 vCPU-minutes.", "A calculation may also rest on runs that weren't added for it."]}}